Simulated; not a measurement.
{"formula": "Zn2P2O7", "space_group": "C2/m", "property": "point defect", "of": {"defect": "Mg on Zn's site"}, "method": {"name": "HSE06 supercell at one k-point, with the atoms held where r²SCAN left them after a search in PBEsol, and corrected for its size", "program": "VASP 6.6.1, with our DFT code for the band gap and the permittivities, and pydefect 0.10.1 for the correction", "known_error": "This sort of defect wasn't checked systematically, but donors' levels deeper than 0.1 eV were 0.3 eV from measured ones on average, and anion vacancies' 0.5 eV."}, "notes": ["Charges from +2 to −2 were calculated, in a supercell of 88 atoms whose images lie 9.7 Å apart. There, at one k-point, VASP relaxed 13 defect structures with PBEsol, and then, with r²SCAN, the best at each charge that the defect held. A relaxation stops, often at its first step in the second functional, once it is predicted to gain under 4 meV more in the first or 8 meV in the second, and that gain is counted. One that runs out of steps may have up to 50 meV left. The size correction (after Kumagai and Oba) uses a static permittivity of 8 to 27 by axis.", "An electron that might trap itself beside it wasn't sought.", "The remaining notes are on the crystal's structure and ground state.", "A real form can lie above another if it is made at high pressure or temperature. DFT can also misrank two forms, as r²SCAN puts rutile above anatase, and hcp Co above bcc.", "The gap in r²SCAN is typically 20 to 30% too narrow, by our tests."], "caution": "Some of these results are doubtful; see the notes after them.", "values": {"stable_charges": null, "transition_levels": null}, "structure": {"cell": {"a": 6.563, "b": 8.263, "c": 4.513, "beta": 104.86}, "sites": [["Zn", "4g", 0, 0.3094, 0], ["P", "4i", 0.2157, 0, 0.4071], ["O", "2c", 0, 0, 0.5], ["O", "4i", 0.382, 0, 0.7136], ["O", "8j", 0.2224, 0.153, 0.222]], "relaxed_in": "r²SCAN", "starting_structure": "a calculated one from the Materials Project"}, "ground_state": {"method": "r²SCAN", "program": "our DFT code", "energy_above_hull_meV_per_atom": 10, "magnetic_order": "none"}, "notes_on_the_results": {"notes": ["VASP then ran HSE06 on two of the defect's structures and on the perfect cell, with the atoms held. Those are the states that were stable in r²SCAN or might become so, and the hybrid hasn't tested any other charge. The valence-band top is the perfect cell's highest level, moved by r²SCAN's step from its k-point to the true top, and the gap of 5.9 eV is HSE06's by our DFT code.", "Its levels in HSE06 aren't settled, since the study in r²SCAN traps a hole on it, and the hybrid binds it less than that study does, and by under 0.6 eV if at all, on a structure from that study.", "Counting from the valence-band top, the study from r²SCAN's energies, in the same gap, has (+1/0) at 0.76 eV. Not all of that study's levels are settled.", "These further numbers aren't settled. By HSE06's own states, at +1 and 0, (+1/0) lies 0.07 eV above the valence-band top.", "The remaining notes are on the crystal's structure and ground state.", "The crystal lies 10 meV per atom above another structure of this formula, one from the Materials Project in space group Pbcm."]}, "run_times": {"this_property": ["Our DFT code, r²SCAN single point (11 atoms, 80 k-points): 6 s on 4 vCPUs (Intel Xeon).", "Our DFT code, HSE06 single point with band energies (11 atoms, 48 k-points, bands at 1 k-point): 12 s on 16 vCPUs (Intel Xeon).", "Our DFT code, r²SCAN single point with band energies (11 atoms, 192 k-points, bands at 4 k-points): 8 s on 4 vCPUs (Intel Xeon).", "Our DFT code, r²SCAN DFPT Γ-point phonons, permittivity and Born charges with their ground state (11 atoms, 80 k-points): 1.7 min on 16 vCPUs (Intel Xeon).", "pydefect, finite-size charge corrections, 19 runs: 2 to 5 s each on 4 vCPUs (Intel Xeon), summing to 48 s.", "Its runs, timed or not, include those on the perfect crystal, and the semilocal search for the defect's structures."]}}